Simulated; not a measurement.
{"formula": "Sr4Se3S", "space_group": "R-3m", "property": "point defect", "of": {"defect": "N on S's site"}, "method": {"name": "HSE06 supercell at one k-point, with the atoms held where r²SCAN+rVV10 left them after a search in PBEsol, and corrected for its size", "program": "VASP 6.6.1, with our DFT code for the band gap and the permittivities, and pydefect 0.10.1 for the correction"}, "notes": ["Charges from +3 to −1 were calculated, in a supercell of 56 atoms whose images lie 11.6 Å apart. There, at one mean-value k-point, away from Γ, VASP relaxed 15 defect structures with PBEsol, and then, with r²SCAN+rVV10, the best at each charge that the defect held. A relaxation stops, often at its first step in the second functional, once it is predicted to gain under 4 meV more in the first or 8 meV in the second, and that gain is counted. One that runs out of steps may have up to 50 meV left. The size correction (after Kumagai and Oba) uses a static permittivity of 10.2.", "The remaining notes are on the crystal's structure and ground state.", "The gap in r²SCAN+rVV10 is typically 20 to 30% too narrow, by our tests."], "caution": "Some of these results are doubtful; see the notes after them.", "values": {"host_band_gap_eV": 3.09, "stable_charges": null, "transition_levels": [{"charges": "+2/0", "above_valence_band_eV": null, "below_conduction_band_eV": null}, {"charges": "0/-1", "above_valence_band_eV": 1.54, "below_conduction_band_eV": 1.55}]}, "structure": {"cell": {"a": 4.373, "c": 42.869}, "sites": [["Sr", "6c", 0, 0, 0.127], ["Sr", "6c", 0, 0, 0.3757], ["Se", "3a", 0, 0, 0], ["Se", "6c", 0, 0, 0.2486], ["S", "3b", 0, 0, 0.5]], "relaxed_in": "r²SCAN+rVV10", "starting_structure": "a calculated one from the Materials Project"}, "ground_state": {"method": "r²SCAN+rVV10", "program": "our DFT code", "energy_above_hull_meV_per_atom": 4, "magnetic_order": "none"}, "notes_on_the_results": {"notes": ["VASP then ran HSE06 on four of the defect's structures and on the perfect cell, with the atoms held. Those are the states that were stable in r²SCAN or might become so, and the hybrid hasn't tested any other charge. The valence-band top is the perfect cell's highest level, moved by r²SCAN's step from its k-point to the true top, and the gap of 3.1 eV is HSE06's by our DFT code.", "The study in r²SCAN has these doubts. The closed shell at a charge of +1 came out unstable beside a stable open one, from whose structure it wasn't started. So a lower form or spin of it may have been missed, and its energy and levels aren't settled. The hybrid ran only on its structures, so a level beside a charge of +1 isn't settled here either.", "As the Fermi level rises through the gap, the defect's charge seems to go from +2 to 0, then −1. (+2/0) isn't settled, and came out 0.57 eV above the valence-band top and 2.52 eV below the conduction-band bottom. It takes more than one electron at once (negative U), and there the charge +1 lies 0.44 eV higher. (0/−1) lies 1.54 eV above the valence-band top and 1.55 eV below the conduction-band bottom.", "Counting from the valence-band top, the study from r²SCAN+rVV10's energies, in the same gap, has (+2/0) at 0.37 eV; (0/−1) at 1.45 eV. Not all of that study's levels are settled.", "At a charge of −1, it has 6 Sr at 2.76 Å, where S had 6 Sr at 3.04 Å. At a charge of 0, with one unpaired electron and 94% of the atoms' spin on one N, it has 6 Sr at 2.91 Å, where S had 6 Sr at 3.04 Å. At a charge of +2, with one unpaired electron and 69% of the atoms' spin on one N, it has 1 S at 1.67 Å and 2 Sr at 2.49 to 2.53 Å, where S had 6 Sr at 3.04 Å (of which 4 Sr are now 3.98 to 5.94 Å away), and lies 3.1 Å off the site.", "At a charge of +2 it has moved so far that it is really an interstitial beside a vacancy. Only the nearest neighbours are listed, so longer bonds may be left out.", "HSE06 often makes so wide a gap too narrow, by a few tenths of an eV or, in the widest, by over 2 eV, so levels may lie further from one edge or both than is given, and one just inside the true gap may be missed."], "on_the_method": {"known_error": "Only two deep acceptors' levels were checked, which were 0.06 and 0.13 eV deeper than measured."}}, "run_times": {"this_property": ["Our DFT code, r²SCAN single point, 2 runs (8 atoms): 5 s (49 k-points) and 12 s (196 k-points) on 4 vCPUs (AMD EPYC).", "Our DFT code, r²SCAN single point with band energies, 2 runs (8 atoms, 49 k-points): 9 s (bands at 9 k-points) and 11 s (bands at 41 k-points) on 4 vCPUs (AMD EPYC).", "Our DFT code, HSE06 single point with band energies (8 atoms, 49 k-points, bands at 1 k-point): 26 s on 16 vCPUs (AMD EPYC).", "Our DFT code, r²SCAN single point with band energies (8 atoms, 100 k-points, bands at 4 k-points): 16 s on 4 vCPUs (Intel Xeon).", "Our DFT code, r²SCAN DFPT Γ-point phonons, permittivity and Born charges with their ground state (8 atoms, 49 k-points, further k-points of its own for the field's response): 14 s on 16 vCPUs (AMD EPYC).", "pydefect, finite-size charge corrections, 18 runs: 2 to 4 s each on 4 vCPUs, summing to 45 s.", "Its runs, timed or not, include those on the perfect crystal, and the semilocal search for the defect's structures."]}}